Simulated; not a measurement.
{"formula": "NaAgZrS3", "space_group": "P2_1/m", "property": "spin–orbit splittings at the band edges", "method": {"name": "r²SCAN with spin–orbit coupling", "program": "dft", "known_error": "In our tests on 11 semiconductors with no atom heavier than tellurium, r²SCAN's split-off energies were typically 5% under the measured ones (in Carrier and Wei, arXiv:cond-mat/0403409), while its gaps are usually too narrow, and its spin splittings have had only one test against measurement (Sakano et al., arXiv:1205.3005)."}, "notes": ["The bands, and so the gap, were made self-consistent with spin–orbit coupling, with no atom moved.", "The crystal has an inversion, which with time reversal keeps every level twofold, so no band's spins are split.", "Coordinates of k are in the reciprocal axes of the conventional cell.", "The remaining notes are on the crystal's structure and ground state.", "r²SCAN puts Cu's and Ag's filled d levels too high, so such a compound's gap is typically 0.6 to 1.1 eV too narrow, and can close."], "structure": {"cell": {"a": 7.223, "b": 3.797, "c": 9.921, "beta": 104.24}, "sites": [["Na", "2e", 0.1352, 0.25, 0.1547], ["Ag", "2e", 0.8513, 0.25, 0.4434], ["Zr", "2e", 0.3595, 0.25, 0.8203], ["S", "2e", 0.0158, 0.25, 0.7013], ["S", "2e", 0.5146, 0.25, 0.3047], ["S", "2e", 0.7069, 0.25, 0.0088]], "relaxed_in": "r²SCAN", "starting_structure": "a calculated one from the Alexandria database"}, "values": {"r²SCAN_gap_without_the_coupling_eV": 1.55, "r²SCAN_gap_with_the_coupling_eV": 1.55, "valence_top_at": "Γ", "conduction_bottom_at": "near k = (0.25, 0, −0.5)", "valence_spin_splitting_meV": 0, "valence_spin_splitting_coefficient_α_eV_Å": 0, "conduction_spin_splitting_meV": 0, "conduction_spin_splitting_coefficient_α_eV_Å": 0}, "ground_state": {"method": "r²SCAN", "program": "dft", "energy_above_hull_meV_per_atom": 21, "magnetic_order": "none"}, "notes_on_the_results": {"notes": ["Without the coupling, neither edge is a threefold level that lies clear of the other bands, so no split-off energy is given."]}, "run_times": {"this_property": ["r²SCAN+SOC single point with band energies (12 atoms, 36 k-points, with a search for the band edges over many further k-points): 7 s on 16 vCPUs (AMD EPYC)."]}}